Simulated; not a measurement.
{"formula": "YAuSi", "space_group": "Immm", "property": "orbital make-up of the electronic states", "method": {"name": "r²SCAN, with Löwdin's projections of the states", "program": "our DFT code", "known_error": "In our tests on 61 crystals, our DFT code and VASP agreed within 0.05 eV on a centre and 1 point on a share nine times in ten, but another choice of orbitals often changes a share by 10 to 60% of itself, and typically moves a centre by 0.1 eV, or by 0.3 for an early metal's d and 0.7 for a metal's p."}, "notes": ["Our DFT code projects the states on free atoms' orbitals, made orthogonal by Löwdin's method, and our own script averages over energy, so counts and shares are approximate.", "A shell's centre is the mean energy of the middle 80% of its filled states, over all its element's atoms, and its marks are the means around their 10% and 90% points. Its count includes its share of the bonds, so a formally empty shell has one too.", "Energies are from the Fermi level, and states are counted down to −12 eV, or −17 for Y 4d and Si 3p. A shell may have gaps between its marks, so its centre is a mean and needn't be a level. Weight in a distant band can pull a mark far out, and the centre too.", "Densities of states are of both spins, and are converged to about 5%, except beside narrow peaks and in dips. Those at the Fermi level are averaged over about 0.1 eV, so beside a steep edge they take in its tail.", "The rest of the states lies in shells that aren't named, such as most elements' outer s, or in no orbital, as between the atoms. Most metals' empty p shells aren't projected on, so their neighbours' counts and shares take in part of that weight.", "The d shell of Y is wide enough to take in part of the neighbours' states, so its weight in the filled states and at the Fermi level can be too high.", "These states are calculated without spin–orbit coupling, which would split Au 5d."], "caution": "The crystal's structure or ground state is in some doubt; see the notes after the results.", "values": {"filled_shells": {"Y 4d": {"electrons_per_atom": 2.1, "centre_eV": -2.84, "lower_mark_eV": -7.4, "upper_mark_eV": -0.4}, "Au 5d": {"electrons_per_atom": 9.5, "centre_eV": -5.62, "lower_mark_eV": -6.8, "upper_mark_eV": -4.1}, "Si 3p": {"electrons_per_atom": 3.2, "centre_eV": -3.43, "lower_mark_eV": -7.1, "upper_mark_eV": -0.9}}, "states_at_the_fermi_level_per_eV_per_atom": 0.37, "mean_states_per_eV_per_atom_in_ranges_from_the_fermi_level": {"−1.5 to 0 eV": 0.44, "−0.3 to 0 eV": 0.29, "0 to 0.3 eV": 0.42, "0 to 1.5 eV": 0.43}, "shares_at_the_fermi_level_percent": {"Y 4d": 60, "Si 3p": 14, "Au 5d": 4, "the rest": 21}, "states_at_the_fermi_level_per_eV_per_atom_of_its_element": {"Y 4d": 0.67, "Au 5d": 0.047, "Si 3p": 0.16}}, "structure": {"cell": {"a": 4.252, "b": 7.463, "c": 7.792}, "sites": [["Y", "4i", 0, 0, 0.2615], ["Au", "4g", 0, 0.3156, 0], ["Si", "4h", 0, 0.3435, 0.5]], "relaxed_in": "r²SCAN", "starting_structure": "a calculated one from the Alexandria database"}, "ground_state": {"method": "r²SCAN", "program": "our DFT code", "energy_above_hull_meV_per_atom": 28, "magnetic_order": "none"}, "notes_on_the_results": {"notes": ["Within 1.5 eV of the Fermi level the density of states, per eV and atom and averaged over about 0.1 eV, is highest (0.59) at −1.25 eV. Within 1.5 eV of the Fermi level it is lowest (0.19) at the upper end of that range.", "The remaining notes are on the crystal's structure and ground state.", "The crystal lies 28 meV per atom above another structure of this formula, a measured one (COD 1510299) in space group P6_3mc."]}, "run_times": {"this_property": ["Our DFT code, r²SCAN single point with density of states (6 atoms, 10×10×10 k-mesh, 18×18×18 k-mesh for the density of states): 27 s on 16 vCPUs (Intel Xeon)."]}}